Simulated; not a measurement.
{"material": "amorphous SiO₂/largely crystalline HfO₂ with an oxide layer of 50% Lu and 50% Mo", "family": "dipole layers between amorphous silica and largely crystalline hafnia", "design": {"dopant": "Lu", "codopant": "Mo", "share": 50}, "added_cations_1e14_per_cm2": {"Lu": 3.63, "Mo": 3.63}, "method": "Learned potentials made this structure. NEP89 quenched the two films, and PET-MAD relaxed them, and then, with every mass set to 25 u, melted the middle of the stack at 5000 K, held it at 3200 K for 4.5 ps, cooled it to 1400 K in 9 ps and then to 100 K, and relaxed it. r²SCAN at 500 eV (PAW, Γ point, dipole correction) then relaxed it for up to 12 steps, towards 0.12 eV/Å. Atoms tagged 0 stayed where the potentials put them, and those tagged 2 moved as one body. The undoped stacks' and crystalline oxides' values were calculated beforehand in the DFT code, with the same PAW files. A threshold shift is the vacuum step of a blank, which is the same stack with a layer of HfO₂, less this stack's.", "check_against_measurements": "This method missed its check: for six elements, differences between mean shifts were 0.32 V off, where 0.25 was allowed and predicting no change gives 0.44. That supports a large change's direction, and not its size. The other quantities are unchecked. No measured shift was compared for Lu. No measured shift was compared for Mo.", "limits": "There is no silicon channel, gate metal or fixed charge, and the layer was put at the interface by hand. The potentials have no explicit long-range electrostatics. PET-MAD's energies favour large dipoles more than r²SCAN's do, so it probably exaggerates differences between layers. The slab's free faces can set its gap. The melt's height is fixed by an assumed volume for each oxide, which the added thickness mostly repeats.", "note": "This is one small glass. Its step scatters from glass to glass by 0.6 to 1.2 V, depending on the layer, so only the mean of many is a prediction. A state's shares are as the DFT code divides it among the atoms, and another division would give other shares.", "zero_of_the_shifts": "The blank only adds HfO₂ to HfO₂, which should shift nothing, yet its vacuum step lies 0.26 ± 0.05 V from that of the stack with no layer, for an unknown cause. So the zero of these shifts is unsure by about that much, and those from the blank were mostly more negative than the measured ones. This layer's mean shift is negative from the blank and positive from the stack with no layer, so the calculation doesn't show which way it moves a threshold.", "threshold_shift_of_all_cells_V": {"mean": -0.122, "standard_error": 0.081, "cells": 127, "mean_from_the_stack_with_no_layer": 0.147}, "r2SCAN": {"vacuum_step_hafnia_less_silica_eV": -3.882, "slab_gap_eV": 0.974, "highest_filled_state_shares": {"O": 0.94, "Si": 0.03, "Hf": 0.0, "Mo": 0.0, "Lu": 0.02}, "lowest_empty_state_shares": {"O": 0.38, "Si": 0.0, "Hf": 0.06, "Mo": 0.56, "Lu": 0.0}, "threshold_shift_V": 2.338, "largest_force_left_eV_per_angstrom": 0.806, "dopants": {"Lu": {"effective_coordination_number": 4.18, "oxygen_bond_angstrom": 2.148, "share_of_its_oxygens_on_Si": 0.87, "share_of_its_oxygens_on_Hf": 0.07}, "Mo": {"effective_coordination_number": 4.09, "oxygen_bond_angstrom": 1.808, "share_of_its_oxygens_on_Si": 0.11, "share_of_its_oxygens_on_Hf": 0.63}}, "Si_O_Si_bridges": 39, "oxygens_on_one_Si": 18, "O_O_bonds": 0}, "structure_from_the_learned_potentials": {"cell_angstrom": [10.5, 10.5, 30.0], "elements": "O Si Si Si O O O Si O O O O O O O Si O O Si Si O O Si O O Si O O Si O Si O Si O Si O O O Si O O O O O Si Si O O O Si O O O O Si O O Si O O O O O Si O Si O Si Si Si O O O O O Hf O Hf O O Hf Hf Hf Hf Hf O O O Hf O O O O Hf O Hf O O O O O O O O O O O O O Hf O Hf Hf O Hf Hf O O O O Hf Hf O O O Hf O O Hf O Hf Hf Hf O O O Hf O O O O Hf O O Mo O O O Lu O Mo O O O O O O O O O O Mo Lu Lu O Lu O O O Mo", "tags": "11101010011010101100010010001110100001111110111101101010100001010011101011112111111121212122222122121222122212212221111121112221112222112212212111111111111111111111111111", "positions_angstrom": [[1.819, 10.264, 17.17], [6.583, 9.012, 10.518], [1.63, 7.033, 13.765], [6.634, 8.382, 7.455], [7.62, 2.487, 12.585], [3.826, 2.789, 8.77], [7.674, 9.982, 11.158], [9.465, 2.589, 8.222], [0.504, 2.255, 7.758], [8.662, 8.555, 17.564], [0.4, 8.721, 10.393], [0.215, 10.23, 7.716], [6.588, 7.452, 11.052], [9.564, 5.928, 6.035], [5.066, 9.499, 10.868], [0.152, 10.073, 6.08], [10.138, 1.684, 14.233], [8.117, 5.215, 20.314], [8.408, 1.641, 5.786], [4.251, 2.934, 7.23], [5.741, 6.997, 7.456], [4.458, 9.464, 13.497], [5.97, 5.375, 7.377], [7.142, 5.053, 6.314], [1.615, 5.068, 17.689], [5.689, 0.572, 6.048], [8.088, 7.968, 6.911], [10.138, 7.206, 8.345], [1.16, 9.977, 11.01], [0.908, 7.668, 17.295], [4.999, 3.926, 9.673], [8.391, 1.663, 7.42], [3.633, 2.041, 13.302], [6.766, 9.087, 8.897], [2.854, 0.858, 6.093], [1.548, 0.157, 5.421], [4.211, 0.313, 5.378], [1.343, 0.663, 9.916], [10.473, 7.186, 9.922], [5.938, 4.461, 13.223], [5.8, 3.087, 10.802], [8.189, 6.587, 12.993], [3.294, 3.564, 12.935], [4.683, 4.481, 6.93], [7.793, 6.431, 11.413], [3.462, 10.395, 17.226], [9.95, 10.073, 16.017], [9.255, 2.218, 9.754], [3.076, 2.492, 6.168], [6.726, 3.707, 12.04], [0.978, 6.041, 10.33], [6.43, 4.784, 8.813], [9.025, 6.97, 10.576], [9.149, 4.119, 7.826], [3.836, 8.551, 14.692], [2.651, 0.53, 7.704], [7.57, 4.864, 11.246], [9.586, 7.378, 6.812], [9.504, 0.503, 5.387], [8.792, 3.213, 5.387], [6.974, 1.133, 5.197], [4.06, 1.124, 12.032], [6.045, 9.573, 6.542], [4.066, 10.007, 11.998], [5.433, 1.809, 7.084], [8.686, 4.574, 6.332], [0.271, 0.323, 12.164], [9.211, 7.539, 13.728], [0.789, 1.692, 13.056], [1.196, 0.878, 8.337], [8.178, 1.718, 16.926], [10.424, 8.464, 5.915], [9.794, 2.887, 18.909], [0.196, 7.518, 13.112], [1.516, 0.018, 20.795], [8.627, 6.926, 19.278], [10.192, 1.35, 22.988], [3.239, 3.945, 20.744], [10.055, 0.186, 18.651], [1.42, 3.185, 21.014], [8.346, 1.481, 19.04], [5.026, 1.309, 19.359], [10.238, 9.669, 20.784], [6.695, 9.306, 20.656], [6.692, 5.129, 24.376], [2.934, 5.689, 19.939], [4.943, 9.081, 24.741], [8.402, 2.71, 21.119], [4.943, 7.713, 23.27], [4.774, 1.935, 14.431], [3.187, 3.878, 22.791], [6.691, 6.596, 22.982], [10.195, 3.878, 22.794], [10.191, 5.127, 24.379], [3.189, 1.349, 22.985], [10.421, 5.77, 16.306], [4.939, 3.832, 24.741], [1.444, 9.077, 24.742], [0.04, 5.796, 20.032], [10.19, 6.597, 22.986], [8.451, 0.114, 20.679], [1.444, 3.831, 24.753], [1.441, 1.02, 24.803], [8.441, 1.024, 24.802], [3.73, 4.101, 16.05], [8.438, 6.275, 24.8], [6.698, 3.876, 22.793], [4.942, 1.022, 24.795], [4.017, 9.371, 16.139], [4.942, 2.463, 23.27], [6.699, 9.126, 22.787], [9.975, 2.117, 16.102], [1.441, 7.712, 23.268], [1.44, 6.274, 24.8], [8.442, 7.714, 23.268], [1.458, 6.924, 19.259], [3.503, 3.058, 18.856], [6.722, 7.366, 16.031], [4.959, 0.04, 20.953], [1.612, 7.926, 21.082], [10.192, 10.374, 24.374], [3.177, 9.382, 20.704], [9.316, 7.094, 15.311], [4.877, 2.69, 21.077], [3.193, 6.598, 22.986], [6.694, 10.378, 24.372], [10.194, 9.127, 22.786], [4.911, 5.943, 17.942], [6.727, 3.904, 20.705], [6.6, 0.114, 18.985], [1.441, 2.465, 23.277], [8.444, 2.467, 23.275], [3.191, 10.374, 24.372], [8.447, 3.832, 24.752], [8.418, 8.936, 14.08], [9.857, 3.978, 15.822], [3.19, 5.126, 24.377], [6.695, 1.348, 22.983], [8.428, 8.076, 21.117], [4.943, 6.274, 24.803], [8.445, 9.081, 24.744], [10.034, 3.938, 20.546], [3.191, 9.126, 22.785], [4.91, 8.008, 21.15], [2.655, 3.654, 17.305], [3.387, 7.911, 19.077], [3.92, 4.897, 10.307], [5.204, 5.267, 20.59], [8.735, 1.206, 11.427], [0.77, 2.948, 12.088], [7.806, 8.618, 15.876], [1.54, 2.429, 16.737], [6.604, 2.7, 19.08], [4.455, 1.242, 17.162], [2.592, 6.213, 12.763], [2.559, 9.508, 11.64], [6.773, 10.06, 15.838], [10.326, 8.309, 19.299], [9.08, 5.873, 17.768], [2.198, 1.376, 13.815], [4.458, 7.107, 14.79], [0.16, 9.41, 17.44], [6.134, 1.509, 15.811], [2.095, 4.622, 11.323], [1.379, 5.967, 14.964], [4.223, 5.212, 13.972], [3.616, 10.342, 18.864], [2.233, 8.413, 14.399], [6.548, 7.59, 19.302], [4.81, 6.713, 19.434]]}, "structure_after_r2SCAN": {"cell_angstrom": [10.5, 10.5, 30.0], "elements": "O Si Si Si O O O Si O O O O O O O Si O O Si Si O O Si O O Si O O Si O Si O Si O Si O O O Si O O O O O Si Si O O O Si O O O O Si O O Si O O O O O Si O Si O Si Si Si O O O O O Hf O Hf O O Hf Hf Hf Hf Hf O O O Hf O O O O Hf O Hf O O O O O O O O O O O O O Hf O Hf Hf O Hf Hf O O O O Hf Hf O O O Hf O O Hf O Hf Hf Hf O O O Hf O O O O Hf O O Mo O O O Lu O Mo O O O O O O O O O O Mo Lu Lu O Lu O O O Mo", "tags": "11101010011010101100010010001110100001111110111101101010100001010011101011112111111121212122222122121222122212212221111121112221112222112212212111111111111111111111111111", "positions_angstrom": [[2.335, 10.938, 16.956], [6.465, 9.181, 10.483], [1.917, 7.505, 13.632], [6.634, 8.382, 7.455], [7.34, 2.534, 12.702], [3.826, 2.789, 8.77], [7.56, 10.132, 11.154], [9.465, 2.589, 8.222], [0.504, 2.255, 7.758], [9.136, 9.296, 17.361], [0.204, 8.89, 10.415], [0.215, 10.23, 7.716], [6.443, 7.677, 11.18], [9.564, 5.928, 6.035], [4.98, 9.835, 10.71], [0.152, 10.073, 6.08], [9.877, 2.224, 13.69], [8.604, 6.013, 20.125], [8.408, 1.641, 5.786], [4.251, 2.934, 7.23], [5.741, 6.997, 7.456], [4.628, 9.833, 13.303], [5.97, 5.375, 7.377], [7.142, 5.053, 6.314], [1.989, 5.614, 17.535], [5.689, 0.572, 6.048], [8.088, 7.968, 6.911], [10.138, 7.206, 8.345], [1.123, 10.067, 10.982], [1.393, 8.36, 17.1], [4.972, 4.019, 9.607], [8.391, 1.663, 7.42], [3.416, 2.35, 13.244], [6.766, 9.087, 8.897], [2.854, 0.858, 6.093], [1.548, 0.157, 5.421], [4.211, 0.313, 5.378], [1.392, 0.718, 9.902], [10.328, 7.347, 9.921], [5.989, 4.384, 13.651], [5.652, 3.333, 10.95], [8.358, 7.043, 12.962], [3.318, 3.932, 12.945], [4.683, 4.481, 6.93], [7.712, 6.717, 11.496], [4.009, 11.068, 16.973], [10.495, 10.674, 15.722], [9.203, 2.25, 9.779], [3.076, 2.492, 6.168], [6.576, 3.892, 12.171], [0.851, 6.3, 10.494], [6.43, 4.784, 8.813], [8.819, 7.083, 10.436], [9.149, 4.119, 7.826], [4.125, 8.995, 14.602], [2.651, 0.53, 7.704], [7.388, 5.14, 11.567], [9.586, 7.378, 6.812], [9.504, 0.503, 5.387], [8.792, 3.213, 5.387], [6.974, 1.133, 5.197], [3.658, 1.393, 11.938], [6.045, 9.573, 6.542], [3.98, 10.284, 11.877], [5.433, 1.809, 7.084], [8.686, 4.574, 6.332], [0.276, 0.516, 12.086], [9.446, 7.97, 13.645], [0.704, 2.013, 12.724], [1.196, 0.878, 8.337], [8.793, 2.34, 16.674], [10.424, 8.464, 5.915], [10.279, 3.616, 18.829], [0.435, 7.885, 13.045], [2.042, 0.819, 20.583], [9.113, 7.725, 19.105], [10.69, 2.219, 22.812], [3.737, 4.692, 20.563], [10.611, 0.888, 18.4], [1.918, 3.966, 20.901], [8.885, 2.215, 18.675], [5.564, 2.051, 19.028], [10.768, 10.466, 20.563], [7.207, 10.135, 20.446], [7.19, 5.998, 24.201], [3.45, 6.406, 19.69], [5.442, 9.95, 24.565], [8.883, 3.568, 21.036], [5.442, 8.582, 23.095], [4.534, 2.006, 14.329], [3.686, 4.747, 22.615], [7.19, 7.466, 22.806], [10.694, 4.747, 22.618], [10.69, 5.996, 24.204], [3.688, 2.218, 22.81], [10.779, 6.263, 16.126], [5.437, 4.701, 24.566], [1.943, 9.946, 24.567], [0.609, 6.566, 19.99], [10.689, 7.466, 22.811], [8.985, 0.912, 20.434], [1.942, 4.7, 24.578], [1.939, 1.889, 24.628], [8.94, 1.893, 24.626], [4.136, 4.59, 15.99], [8.936, 7.144, 24.624], [7.197, 4.745, 22.618], [5.441, 1.891, 24.62], [4.439, 9.894, 15.972], [5.441, 3.332, 23.094], [7.198, 9.995, 22.612], [10.395, 2.592, 15.548], [1.94, 8.581, 23.092], [1.939, 7.143, 24.625], [8.941, 8.583, 23.093], [1.939, 7.655, 19.092], [3.847, 3.654, 18.728], [7.023, 8.317, 15.872], [5.465, 0.857, 20.705], [2.103, 8.742, 20.893], [10.69, 11.243, 24.198], [3.69, 10.183, 20.485], [9.585, 7.572, 15.22], [5.391, 3.506, 20.893], [3.692, 7.467, 22.81], [7.192, 11.247, 24.197], [10.692, 9.996, 22.611], [5.543, 6.691, 17.819], [7.237, 4.67, 20.507], [7.122, 0.838, 18.757], [1.939, 3.334, 23.101], [8.942, 3.336, 23.099], [3.689, 11.243, 24.197], [8.945, 4.701, 24.576], [8.804, 9.459, 13.885], [10.258, 4.507, 15.521], [3.689, 5.996, 24.202], [7.194, 2.218, 22.807], [8.951, 8.882, 20.934], [5.442, 7.143, 24.628], [8.944, 9.95, 24.568], [10.511, 4.725, 20.407], [3.689, 9.995, 22.61], [5.407, 8.823, 20.977], [2.961, 4.164, 17.173], [3.884, 8.638, 18.906], [3.926, 5.111, 10.082], [5.704, 6.076, 20.475], [8.657, 1.284, 11.471], [1.016, 3.164, 11.688], [8.225, 9.451, 15.699], [1.839, 2.993, 16.521], [7.153, 3.442, 18.894], [4.972, 1.922, 16.915], [2.836, 6.685, 12.585], [2.517, 9.574, 11.629], [7.337, 10.953, 15.532], [10.832, 9.053, 19.092], [9.733, 6.56, 17.745], [1.914, 1.878, 13.848], [4.73, 7.536, 14.703], [0.705, 10.095, 17.214], [6.402, 2.356, 14.831], [2.193, 4.955, 11.22], [1.829, 6.396, 14.848], [4.26, 5.675, 13.918], [4.152, 11.029, 18.626], [2.503, 8.856, 14.348], [7.048, 8.388, 19.16], [5.312, 7.471, 19.286]]}, "run_times": ["melt and quench of 2 cells with the learned potential PET-MAD, 64 runs (170 atoms): 2,502 to 6,261 s each on 4 vCPUs (AMD EPYC, Intel Xeon).", "r²SCAN relaxation, 128 runs (170 atoms): 121 to 1,230 s each on 16 vCPUs (AMD EPYC, Intel Xeon).", "HSE06 single point, 4 runs (170 atoms): 420 to 879 s each on 16 vCPUs (AMD EPYC)."]}